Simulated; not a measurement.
{"material": "amorphous Si₃₂Al₂₈B₂₀Zn₂₀ oxide", "nominal_atomic_percent": {"Al": 10.94, "B": 7.81, "O": 60.94, "Si": 12.5, "Zn": 7.81}, "how_its_cells_were_made": "The learned potential PET-MAD-S 1.6 cooled 6 melts of about 100 atoms (starting temperature 4000 to 4400 K) at 110 to 120 K/ps, with its pressure corrected to DFT's, to 45% of their starting temperature, and then to 300 K in a few ps. VASP, in r²SCAN+rVV10 without spin, then relaxed each glass's atoms and volume at 0 K. Springs kept the hot anions from pairing. So fast a quench leaves more disorder than a real glass has, and the composition may really crystallise or unmix.", "caution": "Some of these results are doubtful; see the notes after them.", "cells": 6, "density": {"method": "The volume that VASP's r²SCAN+rVV10 gave after the learned potential's quench.", "known_error": "It was 4% from the measured density (root mean square) in 45 oxide glasses and dense films.", "g_per_cm3": 2.87}, "thermal_conductivity": {"method": "Calculated by the harmonic theory of Allen and Feldman, in r²SCAN+rVV10 without spin, by our plane-wave PAW DFT code. That relaxed each cell's atoms again at its volume, to 0.003 eV/Å, and found its force constants by perturbation theory, at 500 eV and Γ. They were interpolated to 4×4×4 wavevectors, with the long-ranged forces of the Born charges. A mode's diffusivity sums its couplings to the others by the heat flux, and we gave that sum's delta function a Gaussian's standard deviation of 1.5 to 1.6 meV, which is four spacings of the lower half of the modes. The modes have Bose–Einstein statistics, and the structure is frozen at every temperature. Anharmonicity, the long free paths of sound waves, any electrons' heat and a film's interfaces are left out.", "known_error": "It usually reads low, and it failed its check on films. For about 55 bulk oxide glasses at room temperature, it gave a median 0.8 of the measured value, and 0.65 to 1.1 for eight in ten. About a quarter of those were measured as diffusivities, which we multiplied by our own heat capacities. For 19 oxide and nitride films the median was 0.8 too, but that range was 0.5 to 1.6, and it predicted the changes between one laboratory's films no better than assuming none. In–Zn and In–Ga–Zn oxides read 0.45 to 0.75, and no oxide of Hf or Zr could be checked. Other temperatures are nearly unchecked, and the cold values can be much lower still, as Si₃N₄'s was at 100 K.", "numerical_tests": "In tests on three to fourteen oxide cells each, other k-points, a higher cutoff or HSE06 moved the value at 300 K by under 2%. Twice the atoms moved Al₂O₃'s by 2%, and SiO₂'s by −1 ± 8%. VASP's force constants, with our own sum, agreed within 3% in two cells.", "at_300_k_w_per_m_k": 0.791, "its_standard_error_over_the_cells": 0.02, "by_cell_at_300_k_w_per_m_k": {"1": 0.797, "2": 0.772, "3": 0.824, "4": 0.823, "5": 0.717, "6": 0.811}, "thermal_diffusivity_at_300_k_mm2_per_s": 0.395, "by_temperature_w_per_m_k": {"100 K": 0.401, "150 K": 0.551, "200 K": 0.657, "250 K": 0.734, "300 K": 0.791, "400 K": 0.866, "500 K": 0.912, "600 K": 0.942}}, "minimum_thermal_conductivity": {"method": "Cahill and Pohl's formula, for comparison, with the speeds of sound from Voigt's averages of VASP's r²SCAN+rVV10 elastic constants. For those a learned potential proposed how the ions follow a strain.", "known_error": "For about 75 oxides and nitrides, the value at 300 K was a median 1.0 times the measured one, and 0.7 to 1.6 for eight in ten. Such cells' Young's moduli average about a fifth under the measured ones, so the speeds are probably a tenth low.", "longitudinal_and_transverse_speeds_km_per_s": [5.41, 3.03], "at_300_k_w_per_m_k": 1.0, "at_high_temperature_w_per_m_k": 1.2}, "thermodynamics": {"method": "Our harmonic sums over the same r²SCAN+rVV10 modes of our DFT code, at constant volume.", "known_error": "They weren't checked against measurements. They leave out anharmonicity, expansion, the glass transition and the configurational entropy.", "heat_capacity_j_per_g_k": {"100 K": 0.265, "150 K": 0.404, "200 K": 0.52, "250 K": 0.618, "300 K": 0.698, "400 K": 0.818, "500 K": 0.898, "600 K": 0.953}, "vibrational_entropy_at_300_k_j_per_k_and_mole_of_atoms": 15.4, "zero_point_energy_mev_per_atom": 98.5}, "vibrations": {"method": "Our sums over the same harmonic r²SCAN+rVV10 modes and Allen–Feldman diffusivities of our DFT code, with the cells pooled. A participation ratio is 1 where all atoms share a mode's energy equally.", "known_error": "They weren't checked against measurements. In four cells of various glasses, VASP's wavenumbers agreed within about 5 cm⁻¹ (root mean square). So small a cell describes the lowest band poorly, and overstates a localised mode's participation ratio.", "columns": ["per cent of the modes", "their mean diffusivity in mm²/s", "per cent of the conductivity at 300 K", "their mean participation ratio at Γ", "per cent of the infrared intensity at Γ, by the Born charges of every cell"], "by_wavenumber_per_cm": {"0 to 100": [7.0, 0.683, 19.2, 0.26, 0.4], "100 to 200": [13.8, 0.513, 27.8, 0.36, 1.4], "200 to 300": [12.4, 0.442, 19.9, 0.44, 2.1], "300 to 400": [11.5, 0.364, 13.6, 0.43, 4.4], "400 to 500": [9.9, 0.292, 8.2, 0.39, 7.4], "500 to 600": [7.7, 0.206, 3.8, 0.31, 6.3], "600 to 700": [8.1, 0.225, 3.5, 0.26, 8.5], "700 to 800": [6.9, 0.196, 2.1, 0.22, 8.4], "800 to 900": [5.0, 0.123, 0.7, 0.14, 10.3], "900 to 1000": [3.9, 0.094, 0.3, 0.1, 6.4], "1000 to 1100": [5.5, 0.123, 0.5, 0.11, 14.8], "1100 to 1200": [3.7, 0.15, 0.3, 0.09, 10.2], "1200 to 1300": [1.4, 0.105, 0.1, 0.05, 4.5], "1300 to 1400": [1.3, 0.092, 0.0, 0.05, 5.5], "1400 to 1500": [1.5, 0.101, 0.0, 0.04, 7.5], "1500 to 1600": [0.4, 0.073, 0.0, 0.03, 1.5], "2000 to 2100": [0.1, 0.061, 0.0, 0.02, 0.5]}}, "dielectric_response": {"method": "Perturbation theory in r²SCAN+rVV10 by our DFT code, on a shifted 2×2×2 mesh, with the ions' part from the harmonic modes at Γ. One soft mode can dominate that part in a cell, so these are medians over every cell.", "known_error": "These weren't themselves checked against measurements. In 356 oxide cells both constants were a median 2% above those of a method in VASP, whose static constant erred by about 25% against measured oxides. That one was 1.6 to 1.8 times too high for five of nine films with much La or Zr, and only 0.4 to 0.6 of the four highest measured constants, those of Nb₂O₅, SrTa₂O₆, LaLuO₃ and a bismuth borate.", "electronic_dielectric_constant": 2.54, "static_dielectric_constant": 6.14, "mean_born_charges_e": {"Al": 2.73, "B": 2.2, "O": -1.68, "Si": 3.15, "Zn": 2.02}}, "notes_on_the_results": {"caution": ["In these cells, as last relaxed in r²SCAN+rVV10 by our DFT code, boron has only two neighbours within 2 Å at 1 of 47 sites. The learned potential's fast quench often leaves such atoms, which a real glass needn't have. In r²SCAN+rVV10, cells with them typically have a harmonic mode at 1,800 to 2,100 cm⁻¹, which cells without them lack."]}, "run_times": ["r²SCAN+rVV10 relaxation, perturbation theory with a field and Allen–Feldman sums in our DFT code, 6 runs (97 to 102 atoms): 332 to 445 s each on 16 vCPUs (AMD EPYC)."]}